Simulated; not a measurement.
{"formula": "In3Sb5O12", "space_group": "I-43m", "property": "band gap under pressure", "method": {"name": "r²SCAN, from cells of slightly less and more volume with the shape and atoms relaxed, at 0 K", "program": "dft", "known_error": "In our tests of r²SCAN on nine mostly stiff crystals without moments, the gap's dE/d ln V was on average 1.0 eV from the measured one and its dE/dP 7 meV per GPa, though a soft crystal's error per GPa can be many times that."}, "notes": ["The slopes leave out spin–orbit coupling, which can change them.", "The remaining notes are on the crystal's structure and ground state.", "The gap in r²SCAN is typically 20 to 30% too narrow, by our tests."], "caution": "Some of these results are doubtful; see the notes after them.", "structure": {"cell": {"a": 10.582}, "sites": [["In", "12d", 0.25, 0.5, 0], ["Sb", "8c", 0.2412, 0.2412, 0.2412], ["Sb", "12e", 0.2836, 0, 0], ["O", "24g", 0.1027, 0.1027, 0.4028], ["O", "24g", 0.138, 0.138, 0.6607]], "relaxed_in": "r²SCAN", "starting_structure": "a calculated one from the Materials Project"}, "values": {"gap_slope_with_pressure_meV_per_GPa": null, "gap_slope_with_log_volume_eV": null, "least_direct_gap_slope_with_log_volume_eV": -6.75, "hydrostatic_bulk_modulus_GPa": 80.6}, "ground_state": {"method": "r²SCAN", "program": "dft", "energy_above_hull_meV_per_atom": 6, "band_gap_eV": 2.93, "band_gap_with_spin_orbit_eV": 2.92, "magnetic_order": "none"}, "notes_on_the_results": {"notes": ["With 2% less and more volume (steps of 0.02 in ln V), and the shape and atoms relaxed, the pressure changes by +1.68 and −1.54 GPa, which is a bulk modulus of 80.6 GPa.", "The r²SCAN gap changes by +104 meV when squeezed and by −119 meV when stretched. Those make no single slope, as the top of the valence bands moves to another k-point when squeezed. The squeezed side alone gives a dE/d ln V of −5.19 eV and the stretched side −5.96, and neither counts as a result.", "The least direct gap changes by +134 meV when squeezed and by −136 meV when stretched, so its dE/d ln V is −6.75 eV and its dE/dP is 83.7 meV per GPa."]}, "run_times": {"this_property": ["r²SCAN relaxation in a fixed cell, 3 runs (40 atoms, 4×4×4 k-mesh): from 27 s (3 steps) to 47 s (5 steps) on 16 vCPUs, summing to 1.8 min.", "r²SCAN single point with band energies, 3 runs (40 atoms, 3×3×3 k-mesh): from 9 s to 12 s (both of those: bands at 8 k-points) on 16 vCPUs (AMD EPYC), summing to 31 s.", "Together these used 36 vCPU-minutes."]}}